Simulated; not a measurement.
{"formula": "C16H20O2S", "space_group": "P-1", "property": "effective masses", "method": {"name": "r²SCAN+rVV10 without spin–orbit coupling or phonons, as the bare bands' conductivity masses, averaged over each edge's carriers at 300 K", "program": "The DFT code and BoltzTraP2 26.3.1"}, "notes": ["A carrier's mass is the harmonic mean over directions.", "The distance to the next band is the least at one k-point, among the states within 0.1 eV of the edge.", "A density-of-states mass gives the effective density of states at 300 K, and can lie under the conductivity mass where a band isn't parabolic.", "Values are capped at 50 mₑ. A heavier mass is only rough, and the interpolation's noise can make it far too light.", "Coordinates of k are in the reciprocal axes of the conventional cell.", "The remaining notes are on the crystal's structure and ground state.", "In a crystal of molecules, the gap in r²SCAN+rVV10 was typically 35 to 45% narrower than by G₀W₀ in our tests."], "values": {"electron_mass_mₑ": 5.6, "electron_masses_by_direction_mₑ": {"at 14° from [1−10]": 3.5, "at 19° from [110]": 5.0, "at 5° from c": 19}, "electron_density_of_states_mass_mₑ": 6.7, "effective_density_of_conduction_states_at_300_K_per_cm3": 4.4e+20, "conduction_bottom_at": "Γ", "distance_to_the_next_conduction_band_eV": 0.0, "hole_mass_mₑ": 24, "hole_masses_by_direction_mₑ": {"at 4° from [01−1]": 9.0, "at 28° from [1−1−1]": "over 50", "at 23° from [111]": "over 50"}, "hole_density_of_states_mass_mₑ": 14, "effective_density_of_valence_states_at_300_K_per_cm3": 1.4e+21, "valence_top_at": "zone-boundary point k = (0, 0.5, 0)", "distance_to_the_next_valence_band_eV": 0.2}, "structure": {"cell": {"a": 6.122, "b": 10.704, "c": 10.852, "alpha": 79.26, "beta": 81.47, "gamma": 78}, "sites": [["C", "2i", 0.0144, 0.3513, 0.1286], ["C", "2i", 0.0489, 0.768, 0.8253], ["C", "2i", 0.0204, 0.0073, 0.3045], ["C", "2i", 0.0907, 0.3599, 0.6629], ["C", "2i", 0.0776, 0.1404, 0.2579], ["C", "2i", 0.2045, 0.3798, 0.1651], ["C", "2i", 0.2078, 0.4745, 0.6181], ["C", "2i", 0.2077, 0.9078, 0.2515], ["C", "2i", 0.2304, 0.9162, 0.1107], ["C", "2i", 0.2661, 0.1702, 0.2959], ["C", "2i", 0.329, 0.2891, 0.2501], ["C", "2i", 0.318, 0.8062, 0.4682], ["C", "2i", 0.3488, 0.8249, 0.3262], ["C", "2i", 0.3839, 0.2091, 0.8707], ["C", "2i", 0.4096, 0.8101, 0.0612], ["C", "2i", 0.4407, 0.2547, 0.7306], ["H", "2i", 0.0269, 0.6475, 0.4004], ["H", "2i", 0.0015, 0.3631, 0.7579], ["H", "2i", 0.013, 0.9896, 0.4078], ["H", "2i", 0.0872, 0.5778, 0.9351], ["H", "2i", 0.0662, 0.9154, 0.0827], ["H", "2i", 0.105, 0.5639, 0.6441], ["H", "2i", 0.1959, 0.791, 0.8539], ["H", "2i", 0.2187, 0.0828, 0.7031], ["H", "2i", 0.1415, 0.8124, 0.5063], ["H", "2i", 0.2565, 0.4719, 0.1287], ["H", "2i", 0.2585, 0.4862, 0.5165], ["H", "2i", 0.2692, 1.0114, 0.0674], ["H", "2i", 0.2448, 0.277, 0.9102], ["H", "2i", 0.33, 0.1159, 0.8796], ["H", "2i", 0.3469, 0.7188, 0.0763], ["H", "2i", 0.3841, 0.8768, 0.5061], ["H", "2i", 0.368, 0.0986, 0.359], ["H", "2i", 0.4527, 0.8354, 0.9595], ["H", "2i", 0.4772, 0.3107, 0.2792], ["H", "2i", 0.408, 0.7108, 0.5058], ["O", "2i", 0.1925, 0.9947, 0.7308], ["O", "2i", 0.2631, 0.2475, 0.6617], ["S", "2i", 0.4566, 0.4322, 0.7012]], "relaxed_in": "r²SCAN+rVV10", "starting_structure": "a measured one from the Crystallography Open Database"}, "ground_state": {"method": "r²SCAN+rVV10", "program": "dft", "energy_above_hull_meV_per_atom": 152, "magnetic_order": "none"}, "notes_on_the_results": {"notes": ["Holes, whose edge lies at the zone-boundary point k = (0, 0.5, 0): 8.96 mₑ at 4° from [01−1], 100 at 28° from [1−1−1] and 780 at 23° from [111], with a harmonic mean of 24.4. Their density-of-states mass, with all bands and valleys, is 14.5 mₑ. At the edge's own wavevector, the next band lies 0.32 eV lower. Among the states within 0.1 eV of the edge, that vertical distance falls to about 0.20 eV.", "The remaining notes are on the crystal's structure and ground state.", "Its volume ends 7% smaller than in the measured structure from which it began. The calculation leaves out thermal and zero-point expansion."], "on_the_method": {"known_error": "We have no test on crystals of molecules or on bands as narrow as its electrons' and holes', whose masses depend strongly on the functional, and whose real carriers often hop as small polarons."}}, "run_times": {"this_property": ["r²SCAN+rVV10 single point with band energies, 6 runs (78 atoms, 18 k-points): from 5 s (bands at 2 k-points) to 1.9 min (bands at 320 k-points) on 16 vCPUs, summing to 6.0 min.", "BoltzTraP2, band interpolation and Boltzmann transport (78 atoms, 7 bands, 430 irreducible k-points): 3 s on 4 vCPUs (AMD EPYC).", "Together these used 97 vCPU-minutes."]}}